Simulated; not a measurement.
{"property": "core-level binding energies and their shifts (XPS)", "surface": "bare monoclinic HfO₂(-111)", "species": "SOCl2 (thionyl chloride), after a reaction on the surface. It is split into ClOS (bonded to the surface's Hf and O) and Cl (bonded to the surface's Hf). Within the adsorbate 1 S–Cl bond opened.", "structure_from": "r²SCAN+rVV10 in our DFT code relaxed it, after a search with a learned potential. That search was for the whole adsorbate and met this product on the way, so other products may lie lower, and the barrier to it wasn't calculated. In that functional it lies at -3.23 eV from the clean slab and the free adsorbate.", "series": ["Core levels of the products of the adsorption of chlorinating gases on bare monoclinic HfO₂(-111), changing the gas", "Core levels of the products of the adsorption of compounds of S on bare monoclinic HfO₂(-111), changing the ligands", "Core levels of the products of the adsorption of SOCl2 on bare oxides, changing the oxide", "Core levels of the products of the adsorption of SOCl2 on monoclinic HfO₂(-111), changing how the surface is ended"], "slab": "The slab was cut from the bulk crystal, with 3 trilayers, of which the lowest is held. Its back is bare and relaxed. Here its cell has 73 O, 36 Hf, S and 2 Cl in all, on 1.31 nm², which makes 0.76 of the added species per nm².", "definition": "A binding energy is the energy that takes one electron out of that atom's core shell, with the other electrons relaxed and the nuclei held, as in the main line of an X-ray photoelectron spectrum (XPS). It counts from the clean face's vacuum level, with the substrate's own lines held where they are on the clean face, as spectra are aligned in practice. A measured spectrum counts from the sample's Fermi level, and so lies several eV lower, so it's the distances between the lines here, the substrate's included, that compare with one. A shift is this line less the other, so that a positive one is a higher binding energy. Its initial-state part is the change in the depth of the shell's Kohn–Sham level without a hole, and its final-state part is the rest, which is negative where the hole is better screened. Satellites, multiplets and vibrations are left out.", "method": "Plane-wave PAW DFT in VASP 6.6.1, in r²SCAN, HSE06 and PBEsol, all on that one structure, with a cutoff of 450 eV, real-space projectors, Gaussian smearing of 0.05 eV, the Γ point, and the Coulomb kernel cut off across the vacuum. The PAW files are O, Hf_sv_GW, S_GW and Cl_GW. Each energy is the difference of two self-consistent total energies, with and without the hole (ΔSCF). The hole is spherical and has no spin, and the rest of the core is frozen. The runs have no spin. The electron leaves the slab. Our own classical correction turns the thin slab, with a hole in every cell, into a thick solid with one hole. It treats the hole as a charge in a layered dielectric (after Komsa and Pasquarello, Phys. Rev. Lett. 110, 095505, 2013), whose permittivity is the slab's own answer to a field in r²SCAN. With a hole the bands' fillings are held, with few or no empty bands, so VASP's warnings of too few bands and of their order are expected. The energy is minimised until a step gains under 3 meV, or for at most 16 steps (twice, if those still gain over 30), in PBEsol from the ground state's orbitals, and then in each other functional from the last one's. That aims at the state which grows out of the ground state, though where the hole pulls an empty level down, electrons can drift into it. Charges are Bader's, from critic2, and count the hole's own. They're only a rough guide to a shift, since a hole makes its atom's basin swell, and the border between two atoms of one element moves easily. So a species' gain of Bader electrons overstates what the hole draws from the slab, most of all where its atom is bonded to the surface. A bond here is a distance within about 0.4 Å of the sum of two covalent radii.", "scale": "The calculation gives only differences, so each functional is made to match one measured line of each element, which no shift depends on: Cl 2p3/2 at 207.39 eV in HCl gas (as given by Beach, 1985); S 2p3/2 at 170.2 eV in H2S gas (as given by Jolly, 1980); O 1s at 539.9 eV in H2O gas (as given by Ozaki et al., 2016); Hf 4f7/2 at 14.2 eV from the Fermi level in hafnium (as given by the X-Ray Data Booklet), with HSE06 made to match r²SCAN on HfCl4 gas instead. ", "known_errors": "Our lab check was on OH, water and small molecules on oxides, half of them on TiO₂. r²SCAN missed 14 measured shifts between two lines of one element in one sample by 0.30 eV on average, or 11% of their mean size (HSE06 by 0.31 eV and PBEsol by 0.29 eV), and by 1.1 at most, and had the right sign in 14 of the 14 of 0.2 eV or more. It missed 4 distances between lines of unlike elements by 0.34 eV on average, or 0.16% (HSE06 by 0.26 eV and PBEsol by 0.53 eV), and by 0.5 at most. That met our own marks. It had no case like this one, with such a species on this sort of substrate, so these values' errors may be larger. A transition metal's own line in a compound is less sure: r²SCAN missed 6 measured shifts of Ti, Cr, Fe and Co between gases by 0.45 eV on average, or 18% (HSE06 by 0.30 eV). The scale of Hf is set in a metallic crystal, and carries over to other materials less well. On such scales r²SCAN's binding energies of gases were off from measurements by -0.1 to +0.1 eV for Sn, -1.2 to -0.3 eV for Ti, -1.1 to -0.3 eV for Cr, +0.3 to +0.4 eV for Fe and +0.2 to +0.9 eV for Co (at most 0.3%), and no other element was tested. A distance between such a line and another element's has that error too, and shifts between like compounds should be surer. On the molecules by which we chose the PAW files, r²SCAN's shifts differed on average from those of all-electron PySCF, whose whole core relaxes, by 0.09 eV for Cl (3%; 7 molecules; 0.03 eV in the final-state part alone), 0.29 eV for S (6%; 6 molecules; 0.05 eV in the final-state part alone), 0.03 eV for O (2%; 8 molecules; 0.05 eV in the final-state part alone) and 0.04 eV for Hf (2%; 3 molecules; 0.25 eV in the final-state part alone). In tests on a few insulators and semiconductors, a line moved by 0.03 eV on average and 0.16 at most with the holes twice as far apart, at the same coverage (21 holes, in PBEsol); by 0.03 eV on average and 0.10 at most with a thicker slab (9 holes, in PBEsol); by 0.01 eV on average and 0.08 at most with a finer k-mesh (15 holes, in PBEsol); by 0.03 eV on average and 0.13 at most with a cutoff of 600 eV and exact projectors (9 holes, in r²SCAN). Between our thin slabs of one compound, the distance of the substrate's own lines from each other varies by up to about 0.4 eV (0.7 in SrTiO₃). No shift of a surface species from a free molecule was checked against measurements, and such a one also has the error of the face's vacuum level. The lines are for this coverage, and include the field of the species in the other cells. In three PBEsol tests outside metals, a quarter of the coverage moved a line by 0.14 to 0.37 eV, or 14 to 27% of the species' change to the vacuum level. A line also depends on its structure: bonds 0.02 Å shorter moved one molecule's Hf 4f by 0.22 eV.", "substrate": {"about": "Its own lines are of a hole on one atom near the clean slab's middle, which is only 4 Å under its outermost atoms, moved by their initial-state shifts to the mean of that element's atoms there.", "binding_energy_eV": {"Hf 4f7/2": {"r²SCAN": 21.57, "HSE06": 21.54, "PBEsol": 21.24}, "O 1s": {"r²SCAN": 535.48, "HSE06": 535.48, "PBEsol": 535.65}}, "standard_deviation_of_those_atoms'_levels_in_r²SCAN_eV": {"Hf": 0.1, "O": 0.33}, "electronic_permittivity_in_the_slab's_middle_in_r²SCAN": 4.5, "change_of_the_vacuum_level_from_the_clean_face's_in_r²SCAN_eV": 0.16}, "lines": [{"line": "Cl 2p3/2", "atom": "Cl1", "which_is": "Cl, bonded to 2 Hf of the surface", "atoms_like_it_with_itself": 1, "bond_lengths_ang": {"surface Hf": [2.63, 3.05]}, "height_over_the_clean_face's_outermost_heavy_atom_ang": 1.0, "binding_energy_eV": {"r²SCAN": 203.58, "HSE06": 203.58, "PBEsol": 203.66}, "shifts": [{"from": "free SOCl2's Cl bonded to S", "eV": {"r²SCAN": -2.84, "HSE06": -2.87, "PBEsol": -2.77}, "initial-state_part_in_r²SCAN_eV": -1.43, "final-state_part_in_r²SCAN_eV": -1.41}], "in_r²SCAN": {"bader_charge_without_and_with_the_hole_e": [-0.67, 0.02], "species'_gain_of_bader_electrons_with_the_hole": 0.24, "correction_for_the_hole's_images_already_included_eV": 2.44}}, {"line": "S 2p3/2", "atom": "S2", "which_is": "S in ClOS, bonded to O and Cl, and to O of the surface", "atoms_like_it_with_itself": 1, "bond_lengths_ang": {"O": [1.46], "Cl": [2.4], "surface O": [1.53]}, "height_over_the_clean_face's_outermost_heavy_atom_ang": 1.4, "doubt": "Its energy was slow to settle, probably as electrons drifted into a level that the hole pulls down. So every functional's value may include some or all of that transfer, and a measured line may be split, or lie higher. ", "binding_energy_eV": {"r²SCAN": 172.61, "HSE06": 173.11, "PBEsol": 172.32}, "shifts": [{"from": "free SOCl2's S bonded to O and 2 Cl", "eV": {"r²SCAN": -1.78, "HSE06": -1.47, "PBEsol": -1.84}, "initial-state_part_in_r²SCAN_eV": 0.24, "final-state_part_in_r²SCAN_eV": -2.02}], "in_r²SCAN": {"bader_charge_without_and_with_the_hole_e": [2.24, 1.79], "species'_gain_of_bader_electrons_with_the_hole": 0.77, "correction_for_the_hole's_images_already_included_eV": 2.39}}, {"line": "O 1s", "atom": "O3", "which_is": "O in ClOS, bonded to S, and to Hf of the surface", "atoms_like_it_with_itself": 1, "bond_lengths_ang": {"S": [1.46], "surface Hf": [2.39]}, "height_over_the_clean_face's_outermost_heavy_atom_ang": 1.0, "binding_energy_eV": {"r²SCAN": 537.83, "HSE06": 537.9, "PBEsol": 537.8}, "shifts": [{"from": "the substrate's own line", "eV": {"r²SCAN": 2.35, "HSE06": 2.41, "PBEsol": 2.15}, "initial-state_part_in_r²SCAN_eV": 1.91, "final-state_part_in_r²SCAN_eV": 0.44}, {"from": "free SOCl2's O bonded to S", "eV": {"r²SCAN": -1.31, "HSE06": -1.16, "PBEsol": -1.39}, "initial-state_part_in_r²SCAN_eV": 0.27, "final-state_part_in_r²SCAN_eV": -1.58}], "in_r²SCAN": {"bader_charge_without_and_with_the_hole_e": [-1.25, -0.76], "species'_gain_of_bader_electrons_with_the_hole": 0.32, "correction_for_the_hole's_images_already_included_eV": 2.46}}, {"line": "Cl 2p3/2", "atom": "Cl4", "which_is": "Cl in ClOS, bonded to S, and to Hf of the surface", "atoms_like_it_with_itself": 1, "bond_lengths_ang": {"S": [2.4], "surface Hf": [2.71]}, "height_over_the_clean_face's_outermost_heavy_atom_ang": 1.8, "binding_energy_eV": {"r²SCAN": 204.12, "HSE06": 204.2, "PBEsol": 204.13}, "shifts": [{"from": "free SOCl2's Cl bonded to S", "eV": {"r²SCAN": -2.3, "HSE06": -2.25, "PBEsol": -2.29}, "initial-state_part_in_r²SCAN_eV": -0.65, "final-state_part_in_r²SCAN_eV": -1.65}], "in_r²SCAN": {"bader_charge_without_and_with_the_hole_e": [-0.46, 0.09], "species'_gain_of_bader_electrons_with_the_hole": 0.28, "correction_for_the_hole's_images_already_included_eV": 2.53}}, {"line": "Hf 4f7/2", "atom": "Hf5", "which_is": "surface Hf bonded to 6 O, and to Cl of the species", "atoms_like_it_with_itself": 3, "bond_lengths_ang": {"O": [2.04, 2.12, 2.15, 2.16, 2.17, 2.19], "species Cl": [2.63]}, "height_over_the_clean_face's_outermost_heavy_atom_ang": -1.3, "binding_energy_eV": {"r²SCAN": 21.68, "HSE06": 21.65, "PBEsol": 21.35}, "shifts": [{"from": "the substrate's own line", "eV": {"r²SCAN": 0.11, "HSE06": 0.12, "PBEsol": 0.11}, "initial-state_part_in_r²SCAN_eV": 0.09, "final-state_part_in_r²SCAN_eV": 0.02}], "in_r²SCAN": {"bader_charge_without_and_with_the_hole_e": [2.62, 2.74], "range_of_the_like_atoms'_initial-state_shifts_from_this_one_eV": [-0.25, 0.26], "correction_for_the_hole's_images_already_included_eV": 2.21}}, {"line": "O 1s", "atom": "O6", "which_is": "surface O bonded to 2 Hf, and to S of the species", "atoms_like_it_with_itself": 1, "bond_lengths_ang": {"Hf": [2.24, 2.43], "species S": [1.53]}, "height_over_the_clean_face's_outermost_heavy_atom_ang": 0.2, "binding_energy_eV": {"r²SCAN": 538.01, "HSE06": 538.07, "PBEsol": 537.98}, "shifts": [{"from": "the substrate's own line", "eV": {"r²SCAN": 2.52, "HSE06": 2.58, "PBEsol": 2.33}, "initial-state_part_in_r²SCAN_eV": 1.98, "final-state_part_in_r²SCAN_eV": 0.54}], "in_r²SCAN": {"bader_charge_without_and_with_the_hole_e": [-1.34, -0.81], "correction_for_the_hole's_images_already_included_eV": 2.41}}, {"line": "Hf 4f7/2", "atom": "Hf7", "which_is": "surface Hf bonded to 6 O, and to O of the species", "atoms_like_it_with_itself": 1, "bond_lengths_ang": {"O": [2.05, 2.09, 2.1, 2.15, 2.21, 2.25], "species O": [2.39]}, "height_over_the_clean_face's_outermost_heavy_atom_ang": -1.1, "binding_energy_eV": {"r²SCAN": 21.8, "HSE06": 21.8, "PBEsol": 21.47}, "shifts": [{"from": "the substrate's own line", "eV": {"r²SCAN": 0.24, "HSE06": 0.26, "PBEsol": 0.23}, "initial-state_part_in_r²SCAN_eV": 0.16, "final-state_part_in_r²SCAN_eV": 0.08}], "in_r²SCAN": {"bader_charge_without_and_with_the_hole_e": [2.66, 2.8], "correction_for_the_hole's_images_already_included_eV": 2.21}}], "agreement_of_the_functionals": {"shifts_whose_sign_they_agree_on": 8, "shifts_whose_sign_they_disagree_on": 0, "their_mean_span": "0.16 eV, or 10% of the shifts' mean size"}, "clean_face's_top_atoms'_binding_energies_in_r²SCAN_eV": ["O bonded to 2 Hf, 0.0 Å deep: 534.35", "Hf bonded to 6 O, 1.4 Å deep: 21.67", "O bonded to 3 Hf, 0.5 Å deep: 535.17", "Hf bonded to 7 O, 1.4 Å deep: 21.33", "O bonded to 4 Hf, 2.2 Å deep: 535.37", "O bonded to 3 Hf, 1.0 Å deep: 535.04", "O bonded to 3 Hf, 2.5 Å deep: 535.28"], "structure": {"about": "In Å, with z along the outward normal. The atoms with lines are numbered, and the rest of the species and the slab's nearest atoms follow.", "cell_ang": [[11.87, 0.0, 0.0], [-4.945, 11.033, 0.0], [0.0, 0.0, 21.0]], "atoms": ["Cl1 0.00 0.00 0.00", "S2 -2.10 1.93 0.43", "O3 -2.96 0.81 0.05", "Cl4 -3.61 3.75 0.80", "Hf5 -0.58 -1.14 -2.30", "O6 -1.59 2.73 -0.77", "Hf7 -3.74 0.09 -2.08", "O -2.50 -1.65 -1.86", "O -3.75 -0.34 -4.08", "O -4.95 -1.49 -1.41", "O -1.76 0.66 -2.47", "O -0.22 -3.15 -2.89", "O 0.66 0.41 -3.12", "O 1.44 -1.68 -1.72", "O -0.98 -1.25 -4.45", "O -4.35 2.17 -1.65", "Hf -0.41 2.17 -2.59", "O -5.80 0.51 -2.88", "Hf -3.31 4.05 -1.87", "O -2.17 3.25 -3.36", "O 1.33 2.25 -1.48", "O -1.82 5.55 -1.79", "Hf 2.46 0.28 -1.78", "O -4.31 5.89 -1.45", "O 0.46 4.17 -2.92", "Hf 0.14 -3.08 -4.97", "Hf -5.44 0.57 -4.98", "Hf 0.31 0.32 -5.25", "Hf -6.81 -1.39 -2.38", "Hf -3.81 -3.32 -1.86", "Hf -6.25 2.51 -2.43"]}, "run_times": ["the ground state of a slab in VASP, in PBEsol and then r²SCAN and then HSE06, with its answer to a field (112 atoms): 2,897 s on 16 vCPUs (AMD EPYC).", "a core hole of a slab in VASP, in PBEsol and then r²SCAN and then HSE06, 7 runs (112 atoms): 1,553 to 2,350 s each on 16 vCPUs (AMD EPYC, Intel Xeon)."]}